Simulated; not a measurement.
{"formula": "Cs2RbBi2Br9", "space_group": "P321", "property": "Bader charges", "method": {"name": "r²SCAN+rVV10, with Bader's analysis of the density", "program": "our DFT code", "known_error": "In our tests on over 100 crystals, our DFT code's and VASP's mean charges of an element differed by 0.01 e in the median, and by about 0.3 e at most, in perchlorates, where our DFT code's match a calculation with all the electrons."}, "notes": ["Sites are numbered by element in the order of the structure's list, and are given only where an element's atoms differ by 0.05 e or more.", "A Bader charge is not an oxidation state: in a salt it's usually smaller, and in an alloy it also counts how the atoms share the space.", "Our own script averages the atoms' charges, and gives any maximum of the density on a bond between two like atoms of a non-metal or metalloid to those atoms.", "The values leave out spin–orbit coupling.", "The remaining notes are on the crystal's structure and ground state.", "Without spin–orbit coupling, the gap in r²SCAN+rVV10 of a compound of Pb, Bi or Po can be far wider than the real one, as it is in PbTe and Bi₂Te₃.", "With spin–orbit coupling a gap in r²SCAN+rVV10 is usually too narrow, so it needn't be nearer the real one than the gap without."], "values": {"mean_charges_e": {"Cs": 0.87, "Rb": 0.89, "Bi": 1.48, "Br": -0.62}, "charges_of_unlike_sites_e": {"Br1": -0.68, "Br2": -0.59}, "mean_basin_volumes_Å3": {"Cs": 40.6, "Rb": 32.8, "Bi": 21.6, "Br": 40.9}}, "structure": {"cell": {"a": 7.875, "c": 9.788}, "sites": [["Cs", "2d", "1/3", "2/3", 0.3369], ["Rb", "1a", 0, 0, 0], ["Bi", "2d", "1/3", "2/3", 0.8087], ["Br", "3e", 0.4526, 0, 0], ["Br", "6g", 0.1495, 0.8225, 0.6612]], "relaxed_in": "r²SCAN+rVV10", "starting_structure": "a calculated one, made by putting other elements into a structure from the Materials Project or the Crystallography Open Database and relaxing it with the learned potential PET-OMat"}, "ground_state": {"method": "r²SCAN+rVV10", "program": "our DFT code", "energy_above_hull_meV_per_atom": 10, "magnetic_order": "none"}, "run_times": {"this_property": ["Our DFT code, r²SCAN+rVV10 single point with Bader charges (14 atoms, 100 k-points): 65 s on 4 vCPUs (Intel Xeon)."]}}